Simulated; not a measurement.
{"film": "amorphous In–Ga–Zn oxide (In:Ga:Zn = 2:1:2)", "defect": "an oxygen vacancy", "series": "Oxygen vacancies in amorphous In–Ga–Zn oxide (In:Ga:Zn = 2:1:2), from site to site", "method": "Plane-wave PAW DFT in our DFT code, at the one k-point (¼, ¼, ¼) and at the film's own fixed lattice. r²SCAN found the structures, with the middle of a smooth cutoff at 330 eV in the searches and then at 540 eV. HSE06, DD-PBE0 and HISS are single points at those structures, at 510 eV. DD-PBE0 has 1/ε∞ = 0.265 of exact exchange, by the film's calculated ε∞, and HISS is a double range-separated hybrid. An even number of electrons was relaxed without spin, and then tested for a lower magnetic state in r²SCAN, but in the hybrids only at saddles with a narrow gap. \"HSE06, relaxed\" is no single point, but has each structure converged again in HSE06. At each charge DFT relaxed starting structures about the site, and for a full shell that stayed there a learned potential proposed more. The lowest form at the site was taken, which needn't be the lowest in the cell. Where hops were searched, it then settled, step by step, into any lower minimum that it reaches with its electrons kept, either over less than 0.2 eV or, if that minimum is no hop away, by a way no higher than its lowest hop. Values are for the settled form unless they say otherwise. A vacancy lies at that O site of the perfect film which is left over when all O are matched to those by the least movement, so it can move while trapped electrons stay on some of the same metals. An ionised one often settles at another site, and its main level then includes that move. Annealing, which wasn't done, would let an ionised one find lower sites and the glass close up further about it, and so raise its levels. A formation energy has the Fermi level at the conduction edge, counts O from ½O₂ and H from ½H₂ at rest, and has Kumagai and Oba's correction for a charge's images. A level (q/q′) is the Fermi level at which those charges tie. Levels are counted from the same method's conduction edge in the perfect cell, with its atoms at rest, so a negative one is in the gap and a positive one in the band. That edge is at Γ, from a 2×2×2 mesh. Electrons that spread over more than a quarter of the atoms are the band's, and give no value. Atoms' shares and charges, lengths and harmonic wavenumbers are r²SCAN's. A free energy adds the ideal gas and three modes for each atom that comes or goes, and no other change in the film's vibrations or edges. To see whether the glass itself had relaxed, each full shell's form was undone, with any missing O put back in the best of up to 25 holes. A form one hop away wasn't, and may include such a gain. It's the end of one of the lowest few hops, and others may end lower. In, Ga and Zn count as bonded to O within 2.65, 2.35 and 2.5 Å, and to H within 2.45, 2.2 and 2.25. A bond to O is broken or made if it passes that by 0.15 Å on both sides. Coordinates are in Å from the O, the vacant site, the H or the middle of two H.", "film's_making": "The film is modelled by 7 cubic, periodic and stoichiometric cells of 161 atoms, with no surface and no hydrogen of their own. A learned potential cooled each from a melt, at 10 K/ps from 1,900 to 700 K, at no pressure. 1 more of this film's cells was dropped for beginning to crystallise. r²SCAN relaxed the cells to zero pressure, though a cube keeps a shear stress of about 1 GPa, and aged them: it put a vacancy (neutral, and +2) or a proton at each O, or a hydride beside each metal atom, relaxed, undid that and relaxed again, and kept any form that was over 0.04 eV lower with no O–O or metal–metal bond. A wider search can still find lower ones. A sputtered or ALD film isn't made so, and its structure may differ.", "known_errors": "At 34 sites r²SCAN's search was repeated with twice the effort and another seed. Of their 60 forms, 49 kept their energy within 0.05 eV. Seven came out lower, by up to 0.4 eV (about 30% of r²SCAN's gap), and four higher, by up to 0.75. Forms in five compositions were relaxed again in cells eight times as large, in r²SCAN at the lower cutoff and with no new search. Some bare vacancies then gave their electrons to the band, and fell by 0.4 to 1.5 eV (30% of r²SCAN's gap or more), so the small cell can hold forms that a film wouldn't. They were all three neutral ones whose filled level lay within 0.3 eV of the conduction edge, three of 13 from there to 0.7, and seven of nine at +1 within 0.6, but none of 13 deeper forms. With electrons kept at the defect, 39 levels moved by 0.05 eV (root mean square; 4% of that gap), and 81 formation energies by 0.06, but 20 others, in which more than five atoms move over 0.5 Å, by 0.18 (15%). At the same structures, 16 r²SCAN levels differed in VASP by 0.04 eV, and 40 formation energies by 0.07 (root mean squares; 3 and 5% of the gap). From each method's conduction edge, 29 levels lay on average 0.57 eV higher in r²SCAN than in the RPA with G₀W₀'s edge, and 0.40 higher in HSE06 (19 and 14% of G₀W₀'s gap). DD-PBE0's and HISS's differed from the RPA's by 2 and 5% of it (root mean squares), though their gaps are 17% wider. Where the ionised vacancy barely stays at its site, how far it settles depends on the search. ", "lab_check": "We found no measured thermodynamic level or formation energy of this defect in an amorphous film, so those and their trends with composition are unchecked. In crystalline ZnO, each method makes the vacancy deep, with no stable +1 charge, as is observed. Its filled level's depth there was 32% (1.0 eV) less than its absorption peak's energy in HSE06, which misses our bar of 0.8 eV, and 9 to 11% less in DD-PBE0 and HISS. With no bar set, 53 neutral vacancies' filled levels in amorphous InGaZnO₄ were compared with the mean optical depths of states in two sorts of transistor, which were put down to vacancies only by comparison with DFT. On average HSE06's were 17 and 31% too shallow, DD-PBE0's 36 and 13% too deep, and HISS's within 15%. HSE06's gap of amorphous InGaZnO₄ is 21% under measured ones, and DD-PBE0's and HISS's are 8 to 9% over.", "cell": {"atoms": "In28 Ga14 Zn28 O91", "side_Å": 12.71, "film's_density_g/cm³": 6.03}, "site": "cell 2, site 87 (InGaZn2), an O that was chosen at random, apart from its cell's others", "that_O_in_the_perfect_film": {"its_metals_(and_how_many_O_each_has)": "Ga at 1.87 Å (5 O), Zn at 1.97 Å (4 O), In at 2.08 Å (5 O), Zn at 2.16 Å (4 O)", "Bader_charge_e": -1.32, "electron's_potential_energy_over_the_mean_at_O_eV": -0.32, "atoms_within_3.5_Å_xyz": "O 0.00 0.00 0.00; Ga -1.30 -0.92 0.98; Zn -0.87 1.64 -0.65; In 0.80 -1.10 -1.57; Zn 0.53 1.14 1.76; O -0.36 -0.45 2.60; O -0.20 2.71 0.85; O -0.59 -2.66 1.02; O -0.53 -0.31 -2.99; O 0.32 2.40 -1.94; O -2.74 0.36 1.66; O -2.68 1.44 -1.13; O -2.86 -1.63 0.10; O 2.20 -2.47 -0.65; O -0.22 -2.96 -1.76"}, "cell's_gap_eV": {"r²SCAN": 1.16, "HSE06": 2.25, "DD-PBE0": 3.09, "HISS": 3.15, "HSE06, relaxed": 2.33}, "calculated_static_permittivity_in_the_correction": 13.2, "charges": [{"charge": "+2", "starting_structures": "30, of which 4 went to another place or bonding", "has_settled_at_another_O_site": {"its_metals_(and_how_many_O_each_has)": "Ga at 1.88 Å (5 O), In at 2.10 Å (6 O), In at 2.30 Å (5 O), Zn at 2.35 Å (5 O)", "Bader_charge_e": -1.33, "electron's_potential_energy_over_the_mean_at_O_eV": 0.61}, "from_the_chosen_site_Å": 2.91, "film's_change": {"furthest_move": "O by 2.78 Å", "move_over_0.5_Å": "9 O, 2 In and 3 Zn", "bonds_broken": "3 In–O, 2 Ga–O and 3 Zn–O", "bonds_made": "3 In–O, 1 Ga–O and 4 Zn–O"}, "atoms_within_3.5_Å_xyz": "O -0.36 1.16 1.65; Ga -0.85 1.88 -0.02; O -2.07 0.67 -0.62; O -0.18 -2.16 -0.81; Zn 1.32 0.21 1.98; In -1.42 -0.81 -1.81; In 1.93 -1.63 -0.98; O 0.37 -0.24 -2.72; O 0.13 -1.39 2.41; O 0.59 2.62 -0.82; O 2.61 -0.62 0.83; Ga -1.46 -0.29 2.62; In -0.93 -2.87 1.04; In 1.38 1.62 -2.52; O -2.42 -1.57 1.60; O 2.82 0.25 -1.70", "formation_energy_eV": {"r²SCAN": 1.6, "HSE06": 1.83, "DD-PBE0": 2.57, "HISS": 2.75, "HSE06, relaxed": 1.89}, "of_which_the_images'_correction_in_r²SCAN_eV": 0.27, "formation_energy_at_the_chosen_site,_before_it_settles_eV": {"r²SCAN": 2.93, "HSE06": 3.16, "DD-PBE0": 3.91, "HISS": 4.19, "HSE06, relaxed": 3.23}}, {"charge": "+1", "starting_structures": "3, of which 3 gave electrons to the conduction band", "no_form": "r²SCAN found none here, and the hybrids weren't tried."}, {"charge": "0", "starting_structures": "33, of which 9 gave electrons to the conduction band", "trapped_electrons": {"of_the_highest_filled_level": "Zn with 3 O has 13% (and gains 0.40 e), In with 4 O has 10% (and gains 0.42 e), Ga with 4 O has 10% (and gains 0.47 e)", "closest_of_those_metals": "Zn–Ga at 2.52 Å, against 3.06 in the perfect film"}, "film's_change": {"furthest_move": "Zn by 0.48 Å", "bonds_made": "1 Zn–O"}, "atoms_within_3.5_Å_xyz": "Zn -0.64 1.22 -0.56; Ga -1.22 -0.82 0.80; In 0.67 -1.01 -1.43; O -0.33 -0.43 2.46; Zn 0.43 1.36 2.13; O -0.23 2.61 0.79; O -0.49 -2.58 0.93; O 0.28 2.29 -1.88; O -2.50 1.45 -1.11; O -0.55 -0.36 -3.07; O -2.75 0.37 1.63; O -2.82 -1.63 0.09; O 2.19 -2.42 -0.66; O -0.21 -2.95 -1.78; O 2.25 -0.12 -2.61", "trapped_electrons'_Kohn–Sham_level_eV": {"r²SCAN": -0.93, "HSE06": -1.65, "DD-PBE0": -2.44, "HISS": -2.32, "HSE06, relaxed": -1.64}, "formation_energy_eV": {"r²SCAN": 3.44, "HSE06": 3.29, "DD-PBE0": 3.33, "HISS": 3.71, "HSE06, relaxed": 3.28}}], "level_(+2/0)_from_the_conduction_edge_eV": {"r²SCAN": 0.92, "HSE06": 0.73, "DD-PBE0": 0.38, "HISS": 0.48, "HSE06, relaxed": 0.7}, "stable_charge_at_the_conduction_edge,_before_any_hop": {"r²SCAN": "+2", "HSE06": "+2", "DD-PBE0": "+2", "HISS": "+2", "HSE06, relaxed": "+2"}, "those_methods_agree_on_it": true, "levels_with_every_charge_at_the_chosen_site_eV": {"(+2/0)": {"r²SCAN": 0.26, "HSE06": 0.07, "DD-PBE0": -0.29, "HISS": -0.24, "HSE06, relaxed": 0.03}}, "notes": ["At charge +2, the film doesn't go back once the defect is undone, but in r²SCAN stays 0.18 eV over where it began."], "note_on_the_runs": "A run of rough relaxations has up to four, with the time of all and the steps of the longest.", "run_times": ["rough r²SCAN relaxations of a search, in our DFT code, 30 runs (160 to 161 atoms): 51 to 709 s each on 8 vCPUs (AMD EPYC).", "relaxations with a learned potential, and not DFT, 2 runs (160 atoms): 5 to 6 s each on one shared H100.", "r²SCAN relaxation and single point, in our DFT code, 4 runs (160 to 161 atoms): 146 to 283 s each on 8 vCPUs (AMD EPYC).", "single points in HSE06, DD-PBE0, HISS, with the search for lower states, in our DFT code (160 atoms): 67 s on one H100.", "HSE06 relaxation and single point, in our DFT code (160 atoms): 33 s on one H100.", "rough r²SCAN relaxations of a search, in our DFT code, 7 runs (161 atoms): 158 to 1,613 s each on 4 vCPUs (AMD EPYC, Intel Xeon).", "single points in HSE06, DD-PBE0, HISS, with the search for lower states, in our DFT code, 3 runs (160 to 161 atoms): 35 to 37 s each on one H200.", "HSE06 relaxation and single point, in our DFT code, 3 runs (160 to 161 atoms): 20 to 29 s each on one H200.", "the molecule O₂ in each method, in our DFT code (2 atoms): 48 s on one H200.", "r²SCAN force constants by finite differences, in our DFT code (161 atoms): 159 s on 8 vCPUs (AMD EPYC).", "r²SCAN relaxation and single point, in our DFT code (161 atoms): 11 s on one H200.", "single points in r²SCAN, HSE06, DD-PBE0, HISS, with the search for lower states, in our DFT code (161 atoms): 107 s on one H200.", "single points in HSE06, with the search for lower states, in our DFT code (161 atoms): 33 s on one H200."]}